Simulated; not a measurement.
{"formula": "Cs3RbZn2Sn2", "space_group": "Pm", "property": "effective masses", "method": {"name": "r²SCAN without spin–orbit coupling or phonons, as the bare bands' conductivity masses, averaged over each edge's carriers at 300 K", "program": "The DFT code and BoltzTraP2 26.3.1", "known_error": "In our tests against HSE06 with spin–orbit coupling, r²SCAN's mean masses were 8% off for the electrons of 12 semiconductors and 13% off for the holes of nine, which were mostly too light."}, "notes": ["A carrier's mass is the harmonic mean over directions.", "The distance to the next band is the least at one k-point, among the states within 0.1 eV of the edge."], "caution": "The crystal's structure or ground state is in some doubt; see the notes after the results.", "values": {"electron_mass_mₑ": 0.9, "electron_masses_by_direction_mₑ": {"at 14° from a": 0.65, "along b": 1.0, "at 14° from the normal to the ab plane": 1.3}, "electron_density_of_states_mass_mₑ": 1.3, "effective_density_of_conduction_states_at_300_K_per_cm3": 3.9e+19, "conduction_bottom_at": "Γ", "distance_to_the_next_conduction_band_eV": 0.33, "hole_mass_mₑ": 1.5, "hole_masses_by_direction_mₑ": {"at 12° from a": 0.93, "along b": 1.5, "at 12° from the normal to the ab plane": 3.3}, "hole_density_of_states_mass_mₑ": 1.6, "effective_density_of_valence_states_at_300_K_per_cm3": 5e+19, "valence_top_at": "Γ", "distance_to_the_next_valence_band_eV": 0.58}, "structure": {"cell": {"a": 6.953, "b": 6.975, "c": 7.579, "beta": 110.71}, "sites": [["Cs", "1a", 0, 0, 0], ["Cs", "1a", 0.3461, 0, 0.6827], ["Cs", "1b", 0.0625, 0.5, 0.3336], ["Rb", "1b", 0.7264, 0.5, 0.6553], ["Zn", "2c", 0.5301, 0.2493, 0.172], ["Sn", "1a", 0.7456, 0, 0.4109], ["Sn", "1b", 0.3289, 0.5, 0.925]], "relaxed_in": "r²SCAN", "starting_structure": "a calculated one from the Open Quantum Materials Database"}, "ground_state": {"method": "r²SCAN", "program": "dft", "energy_above_hull_meV_per_atom": 1, "magnetic_order": "none"}, "notes_on_the_results": {"notes": ["The remaining notes are on the crystal's structure and ground state.", "The crystal's relaxation moved far from the starting structure.", "At its size, the gap in r²SCAN is typically 20 to 40% too narrow, by our tests, and can be under half the real one."]}, "run_times": {"this_property": ["r²SCAN single point with band energies (8 atoms, 72 k-points, bands at 48 k-points): 16 s on 4 vCPUs (AMD EPYC).", "r²SCAN single point with band energies, 4 runs (8 atoms, 72 k-points): from 13 s (bands at 280 k-points) to 28 s (bands at 256 k-points) on 16 vCPUs, summing to 93 s.", "BoltzTraP2, band interpolation and Boltzmann transport (8 atoms, 6 bands, 560 irreducible k-points): 6 s on 4 vCPUs (AMD EPYC).", "Together these used 26 vCPU-minutes."]}}